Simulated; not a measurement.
{"series": "The ions of Fe(CO)4X2, in the gas", "what_changes": "the ligand X", "about": "These values are gathered from the members' own records, and the series may have further members that aren't given here. A pair of members is compared in the methods that have both. The methods disagree on it if two put it in opposite orders, each by more than any stated margin, and it's otherwise too close to tell if one is within that margin. Signs are counted likewise. A percentage is null where the mean size is within the margin. Agreement between methods doesn't show that they're right.", "quantities": [{"quantity": "the vertical ionisation energy, in eV", "methods_and_checks": ["Single points in PySCF, in a triple-zeta basis with diffuse functions (quadruple zeta for CCSD(T)), on ωB97X-D3(BJ) structures, with a shared spin–orbit shift and, unless the value is vertical, zero-point energy. A member may never have been made. The check that follows covers only the members that are marked as within it. On 24 measured vertical ionisation energies of transition metals' compounds (d⁰ and d¹⁰ halides and oxides, metallocenes and two carbonyls), ωB97M-V is off by a mean of 0.22 eV (2.3%), which passes the limit of 5% that was set beforehand, as do its trends."], "members": [{"member": "FeH2(CO)4 (X = H)", "ωB97M-V": 9.19, "PBE0-D3(BJ)": 9.28, "r²SCAN-D4": 9.57, "B2GP-PLYP-D3(BJ)": 9.94}, {"member": "FeF2(CO)4 (X = F)", "note": "The methods disagree on the spin of FeF2(CO)4: the quintet is lower in ωB97M-V, by up to 0.15 eV. The relaxed FeF2(CO)4 is taken as the singlet in every method.", "ωB97M-V": 9.48, "PBE0-D3(BJ)": 9.34, "r²SCAN-D4": 9.32, "B2GP-PLYP-D3(BJ)": 9.54}, {"member": "FeCl2(CO)4 (X = Cl)", "ωB97M-V": 9.23, "PBE0-D3(BJ)": 8.97, "r²SCAN-D4": 8.86, "B2GP-PLYP-D3(BJ)": 9.09}, {"member": "FeBr2(CO)4 (X = Br)", "ωB97M-V": 9.07, "PBE0-D3(BJ)": 8.76, "r²SCAN-D4": 8.62, "B2GP-PLYP-D3(BJ)": 8.9}, {"member": "FeI2(CO)4 (X = I)", "note": "In the reference determinant of B2GP-PLYP-D3(BJ), FeI2(CO)4⁺ at the neutral's structure is a mixture of spins (⟨S²⟩ is 1.02, against 0.75 for a pure doublet), which makes B2GP-PLYP-D3(BJ) less sure.", "ωB97M-V": 8.73, "PBE0-D3(BJ)": 8.36, "r²SCAN-D4": 8.19, "B2GP-PLYP-D3(BJ)": 8.75}], "agreement": {"margin": 0.05, "all methods": {"on_each_member's_sign": {"agree": 5, "disagree": 0}, "on_each_pair's_order": {"agree": 8, "disagree": 1, "too_close_to_tell": 1}}, "PBE0-D3(BJ) against ωB97M-V": {"on_each_member's_sign": {"agree": 5, "disagree": 0}, "on_each_pair's_order": {"agree": 9, "disagree": 0, "too_close_to_tell": 1}, "mean_difference": -0.198, "mean_absolute_difference_as_percent_of_the_mean_size": 2.6, "mean_absolute_difference_in_changes_between_members_as_percent_of_their_mean_size": 65.7}, "r²SCAN-D4 against ωB97M-V": {"on_each_member's_sign": {"agree": 5, "disagree": 0}, "on_each_pair's_order": {"agree": 8, "disagree": 1, "too_close_to_tell": 1}, "mean_difference": -0.228, "mean_absolute_difference_as_percent_of_the_mean_size": 4.2, "mean_absolute_difference_in_changes_between_members_as_percent_of_their_mean_size": 128.3}, "B2GP-PLYP-D3(BJ) against ωB97M-V": {"on_each_member's_sign": {"agree": 5, "disagree": 0}, "on_each_pair's_order": {"agree": 8, "disagree": 1, "too_close_to_tell": 1}, "mean_difference": 0.104, "mean_absolute_difference_as_percent_of_the_mean_size": 2.5, "mean_absolute_difference_in_changes_between_members_as_percent_of_their_mean_size": 122.9}}}, {"quantity": "the adiabatic ionisation energy, in eV", "methods_and_checks": ["Single points in PySCF, in a triple-zeta basis with diffuse functions (quadruple zeta for CCSD(T)), on ωB97X-D3(BJ) structures, with a shared spin–orbit shift and, unless the value is vertical, zero-point energy. A member may never have been made. Each ion has the lowest form that any start reached. Other isomers weren't searched for, and may lie lower. The check that follows covers only the members that are marked as within it. On 23 measured adiabatic ionisation energies of transition metals' compounds (small oxides, carbonyls, Cp compounds and three monofluorides), ωB97M-V is off by a mean of 0.22 eV (2.9%), which passes the limit of 5% that was set beforehand, as do its trends."], "members": [{"member": "FeH2(CO)4 (X = H)", "note": "FeH2(CO)4⁺ has 2 stretched or broken Fe–H bonds (3.43, 4.04 Å), 1 stretched or broken Fe–C bond (3.11 Å), 1 new Fe–O contact at a bonding distance (2.06 Å) and 2 new C–H contacts at a bonding distance (1.10 Å). So this value isn't comparable with an intact ion's. The methods disagree on the spin of FeH2(CO)4⁺: the doublet is lower in r²SCAN-D4 and B2GP-PLYP-D3(BJ), by up to 0.39 eV. The relaxed FeH2(CO)4⁺ is taken as the quartet in every method.", "ωB97M-V": 7.53, "PBE0-D3(BJ)": 7.71, "r²SCAN-D4": 8.77, "B2GP-PLYP-D3(BJ)": 8.98}, {"member": "FeF2(CO)4 (X = F)", "note": "The methods disagree on the spin of FeF2(CO)4: the quintet is lower in ωB97M-V, by up to 0.15 eV. The relaxed FeF2(CO)4 is taken as the singlet in every method. The methods disagree on the spin of FeF2(CO)4⁺: the doublet is lower in r²SCAN-D4, by up to 0.43 eV. The relaxed FeF2(CO)4⁺ is taken as the sextet in every method. Its own record has more doubts.", "ωB97M-V": 8.35, "PBE0-D3(BJ)": 8.41, "B2GP-PLYP-D3(BJ)": 8.42}, {"member": "FeCl2(CO)4 (X = Cl)", "ωB97M-V": 8.96, "PBE0-D3(BJ)": 8.83, "r²SCAN-D4": 8.89, "B2GP-PLYP-D3(BJ)": 9.03}, {"member": "FeBr2(CO)4 (X = Br)", "ωB97M-V": 8.71, "PBE0-D3(BJ)": 8.62, "r²SCAN-D4": 8.64, "B2GP-PLYP-D3(BJ)": 8.74}, {"member": "FeI2(CO)4 (X = I)", "note": "FeI2(CO)4⁺ has 1 new I–I contact at a bonding distance (3.03 Å). So this value isn't comparable with an intact ion's.", "ωB97M-V": 8.17, "PBE0-D3(BJ)": 8.09, "r²SCAN-D4": 8.11, "B2GP-PLYP-D3(BJ)": 8.17}]}, {"quantity": "the adiabatic electron affinity, in eV", "methods_and_checks": ["Single points in PySCF, in a triple-zeta basis with diffuse functions (quadruple zeta for CCSD(T)), on ωB97X-D3(BJ) structures, with a shared spin–orbit shift and, unless the value is vertical, zero-point energy. A member may never have been made. Each ion has the lowest form that any start reached. Other isomers weren't searched for, and may lie lower. The check that follows covers only the members that are marked as within it. On 36 measured adiabatic electron affinities of transition metals' compounds (mostly oxides and carbonyls, with only two halides), ωB97M-V is off by a mean of 0.20 eV (9.8%), which passes the limit of 12% that was set beforehand, as do its trends."], "members": [{"member": "FeH2(CO)4 (X = H)", "note": "FeH2(CO)4⁻ has 1 stretched or broken Fe–H bond (2.56 Å) and 1 new C–H contact at a bonding distance (1.14 Å). So this value isn't comparable with an intact ion's. ωB97M-V lies 0.35 eV outside the other functionals' range for this value, so the main value is unsure. In smaller compounds of transition metals where it did so, CCSD(T) usually lay towards the others. In the reference determinant of B2GP-PLYP-D3(BJ), FeH2(CO)4⁻ is a mixture of spins (⟨S²⟩ is 0.95, against 0.75 for a pure doublet), which makes B2GP-PLYP-D3(BJ) less sure.", "ωB97M-V": 0.36, "PBE0-D3(BJ)": 0.74, "r²SCAN-D4": 0.8, "B2GP-PLYP-D3(BJ)": 0.71}, {"member": "FeF2(CO)4 (X = F)", "note": "FeF2(CO)4⁻ has 1 stretched or broken Fe–F bond (2.81 Å) and 1 new F–C contact at a bonding distance (1.43 Å). So this value isn't comparable with an intact ion's. The methods disagree on the spin of FeF2(CO)4: the quintet is lower in ωB97M-V, by up to 0.15 eV. The relaxed FeF2(CO)4 is taken as the singlet in every method. ωB97M-V lies 0.61 eV outside the other functionals' range for this value, so the main value is unsure. In smaller compounds of transition metals where it did so, CCSD(T) usually lay towards the others. Its own record has more doubts.", "ωB97M-V": 1.96, "PBE0-D3(BJ)": 2.57, "r²SCAN-D4": 2.62, "B2GP-PLYP-D3(BJ)": 2.69}, {"member": "FeCl2(CO)4 (X = Cl)", "note": "ωB97M-V lies 0.33 eV outside the other functionals' range for this value, so the main value is unsure. In smaller compounds of transition metals where it did so, CCSD(T) usually lay towards the others. ", "ωB97M-V": 2.04, "PBE0-D3(BJ)": 2.36, "r²SCAN-D4": 2.43, "B2GP-PLYP-D3(BJ)": 2.64}, {"member": "FeBr2(CO)4 (X = Br)", "ωB97M-V": 2.22, "PBE0-D3(BJ)": 2.49, "r²SCAN-D4": 2.53, "B2GP-PLYP-D3(BJ)": 2.72}, {"member": "FeI2(CO)4 (X = I)", "ωB97M-V": 2.38, "PBE0-D3(BJ)": 2.58, "r²SCAN-D4": 2.6, "B2GP-PLYP-D3(BJ)": 2.66}], "agreement": {"margin": 0.05, "all methods": {"on_each_member's_sign": {"agree": 5, "disagree": 0}, "on_each_pair's_order": {"agree": 5, "disagree": 3, "too_close_to_tell": 2}}, "PBE0-D3(BJ) against ωB97M-V": {"on_each_member's_sign": {"agree": 5, "disagree": 0}, "on_each_pair's_order": {"agree": 7, "disagree": 2, "too_close_to_tell": 1}, "mean_difference": 0.356, "mean_absolute_difference_as_percent_of_the_mean_size": 19.9, "mean_absolute_difference_in_changes_between_members_as_percent_of_their_mean_size": 21.6}, "r²SCAN-D4 against ωB97M-V": {"on_each_member's_sign": {"agree": 5, "disagree": 0}, "on_each_pair's_order": {"agree": 7, "disagree": 2, "too_close_to_tell": 1}, "mean_difference": 0.404, "mean_absolute_difference_as_percent_of_the_mean_size": 22.5, "mean_absolute_difference_in_changes_between_members_as_percent_of_their_mean_size": 23.5}, "B2GP-PLYP-D3(BJ) against ωB97M-V": {"on_each_member's_sign": {"agree": 5, "disagree": 0}, "on_each_pair's_order": {"agree": 5, "disagree": 1, "too_close_to_tell": 4}, "mean_difference": 0.492, "mean_absolute_difference_as_percent_of_the_mean_size": 27.5, "mean_absolute_difference_in_changes_between_members_as_percent_of_their_mean_size": 26.7}}}, {"quantity": "the peak of the total cross section for ionisation by electrons, in Å²", "methods_and_checks": ["The binary-encounter-Bethe (BEB) model, on PySCF's Hartree–Fock orbitals with its threshold moved to DFT's ionisation energy, or on G₀W₀'s levels from ωB97X-D3(BJ). Both have core potentials beyond Ne. On 1 measured peak cross section of a transition metal's compound, BEB on Hartree–Fock's levels is off by 0.30 Å² (2.0%), but that is too few to judge."], "members": [{"member": "FeH2(CO)4 (X = H)", "BEB on Hartree–Fock's levels": 14.1, "BEB on G₀W₀'s levels": 16.2}, {"member": "FeF2(CO)4 (X = F)", "note": "The methods disagree on the spin of FeF2(CO)4: the quintet is lower in ωB97M-V, by up to 0.15 eV. The relaxed FeF2(CO)4 is taken as the singlet in every method.", "BEB on Hartree–Fock's levels": 14.5, "BEB on G₀W₀'s levels": 18.0}, {"member": "FeCl2(CO)4 (X = Cl)", "BEB on Hartree–Fock's levels": 19.3, "BEB on G₀W₀'s levels": 21.9}, {"member": "FeBr2(CO)4 (X = Br)", "BEB on Hartree–Fock's levels": 20.7, "BEB on G₀W₀'s levels": 23.3}, {"member": "FeI2(CO)4 (X = I)", "BEB on Hartree–Fock's levels": 22.8, "BEB on G₀W₀'s levels": 25.2}], "agreement": {"BEB on G₀W₀'s levels against BEB on Hartree–Fock's levels": {"on_each_member's_sign": {"agree": 5, "disagree": 0}, "on_each_pair's_order": {"agree": 10, "disagree": 0}, "mean_difference": 2.64, "mean_absolute_difference_as_percent_of_the_mean_size": 14.4, "mean_absolute_difference_in_changes_between_members_as_percent_of_their_mean_size": 12.7}}}, {"quantity": "the mean static electronic polarisability, in Å³", "methods_and_checks": ["ωB97M-V without its VV10 term, in PySCF, with all electrons in x2c-TZVPPall and diffuse functions. The polarisability is the electronic part alone, from the dipole in small static fields. The check that follows covers only the members that are marked as within it. On 16 measured polarisabilities (of hydrides, halides, three metallocenes and OsO4), ωB97M-V is off by a mean of 0.31 Å³ (3.6%), which passes the limit of 6% that was set beforehand, as do its trends."], "members": [{"member": "FeH2(CO)4 (X = H)", "ωB97M-V": 12.9}, {"member": "FeF2(CO)4 (X = F)", "note": "The methods disagree on the spin of FeF2(CO)4: the quintet is lower in ωB97M-V, by up to 0.15 eV. The relaxed FeF2(CO)4 is taken as the singlet in every method.", "ωB97M-V": 12.3}, {"member": "FeCl2(CO)4 (X = Cl)", "ωB97M-V": 16.5}, {"member": "FeBr2(CO)4 (X = Br)", "ωB97M-V": 18.9}, {"member": "FeI2(CO)4 (X = I)", "ωB97M-V": 23.1}]}]}